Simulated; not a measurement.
{"formula": "Ni3Zn2P", "space_group": "R-3m", "property": "Bader charges", "method": {"name": "r²SCAN, with Bader's analysis of the density", "program": "our DFT code", "known_error": "In our tests on over 100 crystals, our DFT code's and VASP's mean charges of an element differed by 0.01 e in the median, and by about 0.3 e at most, in perchlorates, where our DFT code's match a calculation with all the electrons."}, "notes": ["A Bader charge is not an oxidation state: in a salt it's usually smaller, and in an alloy it also counts how the atoms share the space.", "Our own script averages the atoms' charges, and gives any maximum of the density on a bond between two like atoms of a non-metal or metalloid to those atoms.", "Electrons between the atoms, as in an electride, count as an atom's unless the density has a maximum there."], "structure": {"cell": {"a": 4.91, "c": 10.178}, "sites": [["Ni", "9d", 0.5, 0, 0.5], ["Zn", "6c", 0, 0, 0.3773], ["P", "3a", 0, 0, 0]], "relaxed_in": "r²SCAN", "starting_structure": "a calculated one from the Alexandria database"}, "values": {"mean_charges_e": {"Ni": -0.13, "Zn": 0.45, "P": -0.5}, "mean_basin_volumes_Å3": {"Ni": 11.3, "Zn": 11.7, "P": 13.6}}, "ground_state": {"method": "r²SCAN", "program": "our DFT code", "energy_above_hull_meV_per_atom": 45, "magnetic_order": "none"}, "run_times": {"this_property": ["Our DFT code, r²SCAN single point with Bader charges (6 atoms, 11×11×11 k-mesh): 24 s on 4 vCPUs (AMD EPYC)."]}}